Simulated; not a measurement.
{"formula": "CsKNi(CN)4", "space_group": "C2/c", "property": "lattice thermal conductivity", "of": {"temperature_K": 600}, "method": {"name": "the phonons' Boltzmann equation by relaxation times, with three-phonon and isotope scattering, and wave-like tunnelling between branches, on forces from r²SCAN", "program": "The DFT code and phono3py 4.13, with our own scripts for the force constants", "known_error": "In our tests near 300 K, some in PBEsol, crystals that were too anharmonic for this method or had imaginary modes came out at 0.3 to 4 times the measured value."}, "notes": ["The crystal is taken as perfectly ordered, and any mixing of its elements on one kind of site, as in a solid solution, would usually lower the conductivity, and greatly if their masses differ widely.", "Wavevectors q are in the reciprocal axes of the conventional cell.", "The remaining notes are on the crystal's structure and ground state.", "The gap in r²SCAN is typically 20 to 30% too narrow, by our tests."], "caution": "Some of these results are doubtful; see the notes after them.", "values": {"conductivity_W_per_m_K": null}, "structure": {"cell": {"a": 10.089, "b": 13.838, "c": 7.355, "beta": 123.52}, "sites": [["Cs", "4e", 0, 0.126, 0.25], ["K", "4e", 0, 0.4879, 0.25], ["Ni", "4c", 0.25, 0.25, 0], ["C", "8f", 0.1609, 0.305, 0.7302], ["C", "8f", 0.2299, 0.1318, 0.8731], ["N", "8f", 0.1067, 0.3393, 0.5584], ["N", "8f", 0.2213, 0.0583, 0.7898]], "relaxed_in": "r²SCAN", "starting_structure": "a calculated one from the Open Quantum Materials Database"}, "ground_state": {"method": "r²SCAN", "program": "dft", "energy_above_hull_meV_per_atom": 63, "magnetic_order": "none"}, "notes_on_the_results": {"notes": ["The conductivity isn't settled, since the fitted force constants give imaginary phonons, among them a long sound wave of 2i cm⁻¹ at q = (0, 1/5, 0) (in the Brillouin zone of C2/c), moving the atoms mostly along a, with 39% of its kinetic energy on Cs, 17% on N, 17% on Ni, 14% on C and 12% on K, which may be the fit's error or a real instability.", "With the imaginary modes simply left out, phono3py gives 0.42 W/(m K) at 600 K, as a mean over directions, with principal values from 0.24 to 0.56. That is by relaxation times and tunnelling, and without four-phonon scattering. It may be far off, and counts as no value. In our test in DFT, five real crystals with modes of up to 110i cm⁻¹ came out at 0.3 to 1.9 times their measured conductivities.", "In its harmonic spectrum, by frozen waves, a mode at Γ or on the zone's boundary is too soft, beside the calculation's noise, to be sure of its frequency or that it's real.", "The remaining notes are on the crystal's structure and ground state.", "The crystal's relaxation began in space group P-1 with 22 atoms in the primitive cell, and ended within 0.03 Å of the higher symmetry of space group C2/c."]}, "run_times": {"this_property": ["Drawing of randomly displaced supercells: 2 s on 4 vCPUs (AMD EPYC).", "r²SCAN single point, 4 runs (66 atoms, 2 k-points): 14 to 17 s each on 4 vCPUs (AMD EPYC), summing to 62 s.", "r²SCAN single point, 70 runs: from 7 s (66 atoms, 4 k-points) to 21 s (110 atoms, 4 k-points) on 16 vCPUs, summing to 15 min.", "r²SCAN DFPT permittivity and Born charges with their ground state (22 atoms, 3×3×3 k-mesh, further k-points of its own for the field's response): 21 s on 16 vCPUs (AMD EPYC).", "phono3py, harmonic phonons, after a fit of force constants to given forces (22 atoms, 350 q-points): 2.4 min on 16 vCPUs (Intel Xeon).", "phono3py, phonon Boltzmann transport by relaxation times with three-phonon scattering, after a fit of force constants to given forces (22 atoms, 350 q-points): 5.5 min on 16 vCPUs (Intel Xeon).", "Together these used 6.4 vCPU-hours."]}}